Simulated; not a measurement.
{"formula": "BeCl2", "space_group": "Ibam", "property": "electric field gradients and quadrupole couplings", "method": {"name": "r²SCAN+rVV10", "program": "dft", "known_error": "In our tests on 74 crystals, 83 quadrupole couplings of various elements lay typically 10% from the measured ones, and within 25% four times in five, though small ones can be far off."}, "notes": ["The gradients are for atoms at rest. Vzz is the tensor's principal value of largest size. A coupling is the size of eQVzz/h, for the isotope's tabulated quadrupole moment Q (Stone, IAEA, INDC(NDS)-0833, 2021).", "The remaining notes are on the crystal's structure and ground state.", "A real form can lie above another if it is made at high pressure or temperature. DFT can also misrank two forms, as r²SCAN puts rutile above anatase, and hcp Co above bcc.", "The gap of a halide in r²SCAN+rVV10 is typically 25 to 35% too narrow, by our tests."], "caution": "The crystal's structure or ground state is in some doubt; see the notes after the results.", "values": {"sites": {"Be": {"Vzz_1e21_V_per_m2": -0.026, "asymmetry": 0.13, "isotope": "9Be", "quadrupole_coupling_size_MHz": 0.033, "highest_NQR_line_MHz": 0.016}, "Cl": {"Vzz_1e21_V_per_m2": -10.1, "asymmetry": 0.01, "Vzz_axis": "at 90° to its shortest bond (to Be)", "isotope": "35Cl", "quadrupole_coupling_size_MHz": 19.9, "highest_NQR_line_MHz": 9.95}}}, "structure": {"cell": {"a": 5.155, "b": 9.693, "c": 5.204}, "sites": [["Be", "4a", 0, 0, 0.25], ["Cl", "8j", 0.2129, 0.1135, 0]], "relaxed_in": "r²SCAN+rVV10", "starting_structure": "a measured one from the Crystallography Open Database"}, "ground_state": {"method": "r²SCAN+rVV10", "program": "dft", "energy_above_hull_meV_per_atom": 16, "magnetic_order": "none"}, "notes_on_the_results": {"notes": ["Among the atoms of Cl, Vzz lies along 2 different directions.", "By Löwdin's projections, Cl's p orbital along the axis of Vzz holds 1.88 electrons, and the two across it 1.71 each on average. These counts move charge from anions to cations, so they compare only between sites with like neighbours, and to about 0.03 electron. In our tests an imbalance of under 0.2 electron followed the gradient poorly.", "The remaining notes are on the crystal's structure and ground state.", "The crystal lies 16 meV per atom above another structure of this formula, a measured one (COD 1526854) in space group I4_1/acd."]}, "run_times": {"this_property": ["r²SCAN+rVV10 single point with electric field gradients (6 atoms, 300 k-points): 10 s on 4 vCPUs (AMD EPYC).", "r²SCAN+rVV10 single point (6 atoms, 300 k-points): 11 s on 4 vCPUs (AMD EPYC).", "Together these used 84 vCPU-seconds."]}}